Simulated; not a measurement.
{"formula": "Ba3Au4Zn2In2", "space_group": "P-3m1", "property": "orbital make-up of the electronic states", "method": {"name": "r²SCAN, with Löwdin's projections of the states", "program": "our DFT code", "known_error": "In our tests on 61 crystals, our DFT code and VASP agreed within 0.05 eV on a centre and 1 point on a share nine times in ten, but another choice of orbitals often changes a share by 10 to 60% of itself, and typically moves a centre by 0.1 eV, or by 0.3 for an early metal's d and 0.7 for a metal's p."}, "notes": ["Our DFT code projects the states on free atoms' orbitals, made orthogonal by Löwdin's method, and our own script averages over energy, so counts and shares are approximate.", "A shell's centre is the mean energy of the middle 80% of its filled states, over all its element's atoms, and its marks are the means around their 10% and 90% points. Its count includes its share of the bonds, so a formally empty shell has one too.", "In our tests against measurement (in arXiv:1505.05245 and arXiv:2007.11150), r²SCAN put the d states of Zn and Cd 1.6 to 3.2 eV too high.", "Energies are from the Fermi level, and states are counted down to −12 eV, or −17 for Ba 5p, Zn 3d, In 5s and In 5p. A shell may have gaps between its marks, so its centre is a mean and needn't be a level. Weight in a distant band can pull a mark far out, and the centre too.", "Densities of states are of both spins, and are converged to about 5%, except beside narrow peaks and in dips. Those at the Fermi level are averaged over about 0.1 eV, so beside a steep edge they take in its tail.", "The rest of the states lies in shells that aren't named, such as most elements' outer s, or in no orbital, as between the atoms. Most metals' empty p shells aren't projected on, so their neighbours' counts and shares take in part of that weight.", "The empty d shell of Ba is projected on for the shares, and not for the counts.", "The d shell of Ba is wide enough to take in part of the neighbours' states, so its weight at the Fermi level can be too high.", "These states are calculated without spin–orbit coupling, which would split Au 5d, Ba 5p and In 5p."], "values": {"filled_shells": {"Ba 5p": {"electrons_per_atom": 6.0, "centre_eV": -13.98, "lower_mark_eV": -14.2, "upper_mark_eV": -13.9}, "Au 5d": {"electrons_per_atom": 9.8, "centre_eV": -4.73, "lower_mark_eV": -5.5, "upper_mark_eV": -4.2}, "Zn 3d": {"electrons_per_atom": 10.0, "centre_eV": -7.57, "lower_mark_eV": -7.7, "upper_mark_eV": -7.4}, "In 5s": {"electrons_per_atom": 1.5, "centre_eV": -5.13, "lower_mark_eV": -7.9, "upper_mark_eV": -1.4}, "In 5p": {"electrons_per_atom": 2.1, "centre_eV": -2.82, "lower_mark_eV": -6.5, "upper_mark_eV": -0.3}}, "states_at_the_fermi_level_per_eV_per_atom": 0.55, "mean_states_per_eV_per_atom_in_ranges_from_the_fermi_level": {"−1.5 to 0 eV": 0.36, "−0.3 to 0 eV": 0.57, "0 to 0.3 eV": 0.65, "0 to 1.5 eV": 0.69}, "shares_at_the_fermi_level_percent": {"Ba 5d": 39, "In 5p": 19, "Au 5d": 4, "In 5s": 2, "the rest": 36}, "states_at_the_fermi_level_per_eV_per_atom_of_its_element": {"Ba 5d": 0.78, "Au 5d": 0.058, "Zn 3d": 0.004, "In 5s": 0.074, "In 5p": 0.59}}, "structure": {"cell": {"a": 4.687, "c": 16.503}, "sites": [["Ba", "1a", 0, 0, 0], ["Ba", "2c", 0, 0, 0.2719], ["Au", "2d", "1/3", "2/3", 0.1323], ["Au", "2d", "1/3", "2/3", 0.6037], ["Zn", "2d", "1/3", "2/3", 0.8649], ["In", "2d", "1/3", "2/3", 0.4349]], "relaxed_in": "r²SCAN", "starting_structure": "a calculated one from the Alexandria database"}, "ground_state": {"method": "r²SCAN", "program": "our DFT code", "energy_above_hull_meV_per_atom": 88, "magnetic_order": "none"}, "notes_on_the_results": {"notes": ["Within 1.5 eV of the Fermi level the density of states, per eV and atom and averaged over about 0.1 eV, is highest (0.92) at +0.85 eV. Within 1.5 eV of the Fermi level it is lowest (0.21) at −1.30 eV."]}, "run_times": {"this_property": ["Our DFT code, r²SCAN single point with density of states, 2 runs (11 atoms, 243 k-points, 1,024-point k-mesh for the density of states): 21 to 34 s each on 16 vCPUs.", "Of these, the runs added for the analysis of the shells (methods run: r²SCAN) used 9.1 vCPU-minutes.", "Of these, the runs added for the analysis of the Fermi level (methods run: r²SCAN) used 5.6 vCPU-minutes.", "A calculation may also rest on runs that weren't added for it."]}}